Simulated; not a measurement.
{"formula": "YMnFeO5", "space_group": "Pbam", "property": "relaxed structure and formation energy", "method": {"name": "r²SCAN+U (U = 1.7 eV on Mn and 2.5 eV on Fe)", "program": "dft", "known_error": "On oxides and halides with a U in our tests, it missed measured formation enthalpies by 0.03 eV per atom and volumes by 1% on average. Its competing phases and elements may have used any of our builds. Put on one zero, their energies agreed within 0.13 meV per atom in nine of ten, but about one magnetic run in fifty ended in another state."}, "notes": ["A learned potential took the relaxation's first steps, and DFT finished it. No distortion of lower symmetry was looked for, except any that an order of spins or orbitals brings, so the crystal may be unstable against one.", "The hull is built from a list of measured and predicted phases of these elements, in the same method. Most of those were relaxed by a learned potential and then loosely by DFT, which in a few left the potential's cell as it was.", "The energies of the metals with a U, and of O₂, F₂ and Cl₂, each have a shift that is fitted to measured formation enthalpies.", "A label such as O1 counts that element's sites, in the structure's order.", "The formation energy is relative to hcp Y (ferromagnetic in r²SCAN, unlike the real metal; the moments lower that metal by about 40 meV per Y atom), Mn's fitted energy, Fe's fitted energy and O₂'s fitted energy.", "Our list of phases has no other structure of this formula, so none was compared.", "The relaxed crystal is itself among the listed phases, one from the Materials Project.", "In our tests on oxides, the gap in r²SCAN with a U missed measured ones by 0.5 eV on average, and was about as often too wide as too narrow.", "r²SCAN+U can choose the wrong magnetic order, or give one to a crystal that really has none."], "values": {"formation_energy_eV_per_atom": -2.546, "energy_above_hull_meV_per_atom": 0, "band_gap_eV": 1.39, "gap_is_direct": false, "least_direct_gap_eV": 2.08, "density_g_per_cm3": 5.25, "volume_Å3_per_atom": 11.07, "magnetic_order": "ferrimagnetic", "kind_of_order_is_decided_in_this_method": true, "net_moment_μB_per_formula_unit": 2.0, "dimensions_of_bonding": 3, "is_polar": false, "nearest_neighbours_Å": {"Fe–O": 1.88, "Mn–O": 1.89, "Y–O": 2.3}, "neighbours": {"Y": "8 O at 2.30 to 2.47 Å", "Mn": "6 O (4 at 1.89 and 2 at 1.91 Å) [MnO₆ octahedron, angles 82 to 98°]", "Fe": "5 O (1 at 1.88, 2 at 1.96 and 2 at 1.99 Å) [FeO₅ square pyramid]", "O1": "2 Fe at 1.99 Å (96° apart) and 2 Y at 2.30 Å", "O2": "2 Mn at 1.91 Å (97° apart) and 2 Y at 2.34 and 2.45 Å", "O3": "1 Fe at 1.88 Å and 2 Mn at 1.89 Å", "O4": "1 Mn at 1.89 Å, 1 Fe at 1.96 Å (Mn–O–Fe 126°) and 2 Y at 2.37 and 2.47 Å"}, "shortest_distances_of_other_pairs_Å": {"Mn–Mn": 2.85, "Fe–Fe": 2.96, "Y–Mn": 3.31, "Y–Fe": 3.36, "Mn–Fe": 3.42, "Y–Y": 3.47}, "lowest_mixture_of_other_formulas": [{"formula": "Y2Mn2O7", "space_group": "Fd-3m", "share_of_atoms": 0.688, "formation_energy_eV_per_atom": -2.906, "structure_is_from": "the Materials Project"}, {"formula": "Fe2O3", "space_group": "R-3c", "share_of_atoms": 0.312, "formation_energy_eV_per_atom": -1.703, "structure_is_from": "the Materials Project"}], "energy_above_that_mixture_meV_per_atom": -16}, "structure": {"cell": {"a": 7.28, "b": 8.53, "c": 5.704}, "sites": [["Y", "4g", 0.1333, 0.3312, 0], ["Mn", "4e", 0, 0, 0.2502], ["Fe", "4h", 0.1092, 0.6465, 0.5], ["O", "4f", 0, 0.5, 0.2656], ["O", "4g", 0.1602, 0.0575, 0], ["O", "4h", 0.1495, 0.0686, 0.5], ["O", "8i", 0.1049, 0.7977, 0.2409]], "relaxed_in": "r²SCAN+U (U = 1.7 eV on Mn and 2.5 eV on Fe)", "before_relaxation": {"source": "a calculated one from the Materials Project", "space_group": "Pbam", "cell": {"a": 7.347, "b": 8.639, "c": 5.808}, "sites": [["Y", "4g", 0.1328, 0.3308, 0], ["Mn", "4e", 0, 0, 0.2494], ["Fe", "4h", 0.1065, 0.6469, 0.5], ["O", "4f", 0, 0.5, 0.2671], ["O", "4g", 0.1613, 0.0579, 0], ["O", "4h", 0.1506, 0.0708, 0.5], ["O", "8i", 0.1074, 0.7956, 0.2412]]}}, "notes_on_the_results": {"notes": ["Through its 8 O, Y shares edges with 3 Y, 4 Mn and 2 Fe, and corners with 2 Y and 4 Fe. Through its 6 O, Mn shares edges with 4 Y and 2 Mn, and corners with 4 Fe. Through its 5 O, Fe shares edges with 2 Y and 1 Fe, and corners with 4 Y and 4 Mn.", "Occupations of the d shells' natural orbitals, out of 1 for each spin, with U = 2.5 eV on Fe and 1.7 eV on Mn: Mn, majority 0.99 × 3, 0.48, 0.46 and minority 0.34, 0.33, 0.15, 0.13, 0.11; Fe, majority 1.00 × 3, 0.99 × 2 and minority 0.28, 0.20, 0.14, 0.11, 0.08.", "The band gap runs from the top of the valence bands at the zone-boundary point k = (0, 0, 0.5) in the majority spin to the bottom of the conduction bands at the zone-boundary point k = (0.5, 0, 0) in the other. The least direct gap within one spin lies at Γ. Here k is in the reciprocal axes of the conventional cell."]}, "run_times": {"relaxation_and_ground_state": ["The learned potential PET-OMat, first guess at the structure, which DFT may not use (32 atoms): 11 s on 4 vCPUs (AMD EPYC).", "r²SCAN+U single point, 10 runs (32 atoms): from 18 s (24 k-points, light settings) to 43 s (24 k-points, spin-polarised, light settings) on 4 vCPUs (AMD EPYC), summing to 5.8 min.", "r²SCAN+U single point, 41 runs (spin-polarised): from 11 s (32 atoms, 36 k-points, light settings) to 43 s (64 atoms, 18 k-points, light settings) on 16 vCPUs, summing to 16 min.", "r²SCAN+U relaxation, 3 runs (spin-polarised): from 19 s (32 atoms, 24 k-points, 6 steps) to 51 s (64 atoms, 18 k-points, 5 steps) on 16 vCPUs, summing to 1.8 min.", "r²SCAN+U single point with band energies, 3 runs (32 atoms, 120 k-points, spin-polarised): from 32 s (bands at 16 k-points) to 39 s (bands at 39 k-points) on 16 vCPUs (AMD EPYC), summing to 1.8 min.", "Together these used 5.5 vCPU-hours."]}}